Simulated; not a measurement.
{"formula": "ScCuSn", "space_group": "P-62m", "property": "relaxed structure and formation energy", "method": {"name": "r²SCAN", "program": "dft", "known_error": "On alloys and other crystals with few anions or none in our tests, it missed measured formation enthalpies by 0.05 eV per atom and volumes by 1.5% on average. Its competing phases and elements may have used any of our builds. Put on one zero, their energies agreed within 0.13 meV per atom in nine of ten, but about one magnetic run in fifty ended in another state."}, "notes": ["A learned potential took the relaxation's first steps, and DFT finished it. No distortion of lower symmetry was looked for, except any that an order of spins or orbitals brings, so the crystal may be unstable against one.", "The values with spin–orbit coupling rest on a further run, with no atom moved. All the others leave it out.", "The hull is built from a list of measured and predicted phases of these elements, in the same method. Most of those were relaxed by a learned potential and then loosely by DFT, which in a few left the potential's cell as it was.", "In our tests the cohesive energies of 22 transition metals missed by 0.4 eV per atom on average, and a compound carries its elements' errors in proportion.", "The states at the Fermi level are averaged over about 0.1 eV.", "A label such as Sn1 counts that element's sites, in the structure's order.", "The formation energy is relative to hcp Sc (ferromagnetic in r²SCAN, unlike the real metal; the moments lower that metal by about 40 meV per Sc atom), fcc Cu and grey Sn.", "r²SCAN puts grey tin, the reference for Sn, about 0.1 eV per atom too far below white tin, the metal (against the real difference in Mehl et al., arXiv:2010.07168). So a metal's formation energy can be about 0.1 eV too high for each Sn atom, as our fit to measured intermetallics also finds, with a wide scatter. That changes its energy above the hull only where elemental Sn is a competing phase."], "values": {"formation_energy_eV_per_atom": -0.515, "energy_above_hull_meV_per_atom": 93, "cohesive_energy_eV_per_atom": 4.24, "band_gap_eV": 0.0, "states_at_fermi_level_per_eV_per_atom": 0.18, "unenhanced_sommerfeld_coefficient_mJ_per_K2_per_mol_of_atoms": 0.43, "density_g_per_cm3": 6.65, "volume_Å3_per_atom": 18.92, "magnetic_order": "none", "formation_energy_with_spin_orbit_eV_per_atom": -0.515, "band_gap_with_spin_orbit_eV": 0.0, "states_at_fermi_level_with_spin_orbit_per_eV_per_atom": 0.18, "dimensions_of_bonding": 3, "is_polar": false, "nearest_neighbours_Å": {"Cu–Sn": 2.65, "Sc–Sn": 2.93}, "neighbours": {"Sc": "5 Sn (4 at 2.93 and 1 at 3.05 Å), 6 Cu (2 at 3.02 and 4 at 3.41 Å) and 4 Sc at 3.42 Å", "Cu": "4 Sn (2 at 2.65 and 2 at 2.68 Å), 2 Cu at 2.74 Å and 6 Sc (2 at 3.02 and 4 at 3.41 Å)", "Sn1": "6 Cu at 2.68 Å and 3 Sc at 3.05 Å", "Sn2": "3 Cu at 2.65 Å and 6 Sc at 2.93 Å"}, "shortest_distances_of_other_pairs_Å": {"Sn–Sn": 3.9}, "lowest_mixture_of_other_formulas": [{"formula": "Sc3Cu4Sn4", "space_group": "Immm", "share_of_atoms": 0.564, "formation_energy_eV_per_atom": -0.429, "structure_is_by_analogy": true}, {"formula": "Sc6Sn5", "space_group": "Ibam", "share_of_atoms": 0.282, "formation_energy_eV_per_atom": -0.729, "structure_is_from": "the Materials Project"}, {"formula": "ScCu5", "space_group": "F-43m", "share_of_atoms": 0.154, "formation_energy_eV_per_atom": -0.166, "structure_is_by_analogy": true}], "energy_above_that_mixture_meV_per_atom": -41}, "structure": {"cell": {"a": 6.748, "c": 4.318}, "sites": [["Sc", "3f", 0.4516, 0, 0], ["Cu", "3g", 0.7653, 0, 0.5], ["Sn", "1a", 0, 0, 0], ["Sn", "2d", "1/3", "2/3", 0.5]], "relaxed_in": "r²SCAN", "before_relaxation": {"source": "a calculated one from the Open Quantum Materials Database", "space_group": "P-62m", "cell": {"a": 6.775, "c": 4.331}, "sites": [["Sc", "3f", 0.448, 0, 0], ["Cu", "3g", 0.7643, 0, 0.5], ["Sn", "1a", 0, 0, 0], ["Sn", "2d", "1/3", "2/3", 0.5]]}}, "notes_on_the_results": {"notes": ["The crystal lies 93 meV per atom above another structure of this formula, one built by analogy with a form of ScAuSn, in space group F-43m. That structure has a formation energy of −0.607 eV per atom and 19.8 Å³ per atom, and is listed with 3 atoms in its primitive cell. On its own mesh of k-points, that structure's gap is zero in r²SCAN.", "No lower state came from starting with parallel spins.", "It has no gap, as the valence and conduction bands overlap, by at least 0.67 eV.", "With spin–orbit coupling it has no gap, as the valence and conduction bands overlap by at least 0.68 eV. Without it there is none, as they overlap by at least 0.67 eV. The two overlaps come from different k-points, so a change in them needn't all be the coupling's."]}, "run_times": {"relaxation_and_ground_state": ["The learned potential PET-MAD, first guess at the structure, which DFT may not use (9 atoms): 11 s on 4 vCPUs (AMD EPYC).", "r²SCAN single point, 5 runs (9 atoms): from 12 s (216 k-points, light settings) to 51 s (768 k-points) on 4 vCPUs (Intel Xeon), summing to 2.1 min.", "r²SCAN relaxation (9 atoms, 324 k-points, 5 steps): 53 s on 4 vCPUs (Intel Xeon).", "r²SCAN single point with band energies, 2 runs (9 atoms, 324 k-points): 16 s (bands at 130 k-points) and 19 s (bands at 364 k-points) on 16 vCPUs (Intel Xeon).", "r²SCAN single point with band energies (9 atoms, 324 k-points, bands at 31 k-points): 40 s on 4 vCPUs (Intel Xeon).", "r²SCAN single point with density of states (9 atoms, 175 k-points, 1,400-point k-mesh for the density of states): 37 s on 4 vCPUs (Intel Xeon).", "r²SCAN+SOC single point with density of states (9 atoms, 175 k-points, 1,400-point k-mesh for the density of states): 30 s on 16 vCPUs (Intel Xeon).", "r²SCAN+SOC single point with band energies (9 atoms, 175 k-points, bands at 11 k-points): 19 s on 16 vCPUs (Intel Xeon).", "Together these used 40 vCPU-minutes."]}}